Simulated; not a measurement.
{"formula": "ScFe10Si2", "space_group": "Immm", "property": "electric field gradients and quadrupole couplings", "method": {"name": "r²SCAN", "program": "dft", "known_error": "In our tests on 74 crystals, none a known magnet or with a U, 83 quadrupole couplings lay typically 10% from the measured ones, but small ones can be far off, and in four salts with nearly degenerate d orbitals Fe's Mössbauer splittings were mostly 1.6 to 3 times too large."}, "notes": ["The gradients are for atoms at rest. Vzz is the tensor's principal value of largest size. A coupling is the size of eQVzz/h, for the isotope's tabulated quadrupole moment Q (Stone, IAEA, INDC(NDS)-0833, 2021). A site's number counts its element's sites in the structure's order.", "The gradients are those of the magnetic state, whose order, uneven filling of the orbitals or slight distortion can give a site a gradient or an asymmetry that the structure's symmetry forbids. Where it makes a site's atoms differ, the largest is given. An NQR line leaves out the hyperfine field of that order, which would split it.", "The remaining notes are on the crystal's structure and ground state.", "r²SCAN puts the magnetic metals Cr, Fe and Co too low in energy beside many of their compounds, so one that has been made can seem unstable, most of all where that element is among its competing phases.", "r²SCAN can give a metal moments that are too large, or that the real one lacks, and can choose the wrong order."], "caution": "Some of these results are doubtful; see the notes after them.", "structure": {"cell": {"a": 4.756, "b": 8.227, "c": 8.303}, "sites": [["Sc", "2a", 0, 0, 0], ["Fe", "4g", 0, 0.3523, 0], ["Fe", "4h", 0, 0.2964, 0.5], ["Fe", "4i", 0, 0, 0.3581], ["Fe", "8k", 0.25, 0.25, 0.25], ["Si", "4j", 0.5, 0, 0.2291]], "relaxed_in": "r²SCAN", "starting_structure": "a calculated one from the Materials Project"}, "values": {"sites": {"Sc": {"Vzz_1e21_V_per_m2": -1.97, "asymmetry": 0.29, "Vzz_axis": "along b (towards a neighbouring Fe)", "isotope": "45Sc", "quadrupole_coupling_size_MHz": 10.5, "highest_NQR_line_MHz": 2.22}, "Fe1": {"Vzz_1e21_V_per_m2": 0.88, "asymmetry": 0.17}, "Fe2": {"Vzz_1e21_V_per_m2": 6.34, "asymmetry": 0.91}, "Fe3": {"Vzz_1e21_V_per_m2": 4.67, "asymmetry": 0.85}, "Fe4": {"Vzz_1e21_V_per_m2": -5.17, "asymmetry": 0.87}, "Si": {"Vzz_1e21_V_per_m2": -3.73, "asymmetry": 0.24}}}, "ground_state": {"method": "r²SCAN", "program": "dft", "energy_above_hull_meV_per_atom": 31, "magnetic_order": "ferromagnetic"}, "notes_on_the_results": {"notes": ["At Fe1, Fe2, Fe3, Fe4 and Si, a coarser mesh of k-points may change the gradient by up to a quarter, or by 0.04 × 10²¹ V/m² where it is small.", "Where the asymmetry is near 1, Vzz's sign and axis say little."]}, "run_times": {"this_property": ["r²SCAN single point with electric field gradients, 2 runs (13 atoms, spin-polarised): 53 s (540 k-points) and 98 s (1,215 k-points) on 16 vCPUs (AMD EPYC)."]}}